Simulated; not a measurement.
{"formula": "MoTeS", "space_group": "R3m", "property": "surface energy and band edges", "of": {"face": "(0 0 0 1)", "terminations": ["S, with Mo at 1.46 Å beneath it as cut", "Te, with Mo at 1.89 Å beneath it as cut"]}, "method": {"name": "r²SCAN+rVV10 on a slab", "program": "dft"}, "notes": ["The cut breaks no bond between nearest neighbours.", "The slab's two sides differ, so its energy and stress are their means, and any pair of numbers is in the order of the terminations.", "The slab is bare and stoichiometric. A learned potential (PET-OMat) chose its cut.", "The values leave out spin–orbit coupling.", "The remaining notes are on the crystal's structure and ground state.", "Without spin–orbit coupling, a narrow gap in r²SCAN+rVV10 of a compound of Sb, Te, Hg or Tl can be too wide as well as too narrow."], "caution": "Some of these results are doubtful; see the notes after them.", "structure": {"cell": {"a": 3.355, "c": 19.643}, "sites": [["Mo", "3a", 0, 0, 0], ["Te", "3a", 0, 0, 0.4298], ["S", "3a", 0, 0, 0.2588]], "relaxed_in": "r²SCAN+rVV10", "starting_structure": "a calculated one from the Open Quantum Materials Database", "slab": {"atoms": 9, "thickness_A": 19.6, "surface_cell": {"a": 3.36, "b": 3.36, "gamma": 120.0}}}, "values": {"mean_surface_energy_J_per_m2": null, "ionisation_energy_eV": null, "electron_affinity_eV": null}, "ground_state": {"method": "r²SCAN+rVV10", "program": "dft", "energy_above_hull_meV_per_atom": 56, "magnetic_order": "none"}, "notes_on_the_results": {"notes": ["As cut, the slab seems to have an electric field inside, from a polar cut or from charge that passes between its sides, and it wasn't relaxed. Another termination of this face needn't have one. Such a field tilts a slab's levels, and makes its energy depend on its thickness. So its figures are unreliable, and none is given as a value."], "on_the_method": {"known_error": "None applies, since it gives no value."}}, "run_times": {"this_property": ["The learned potential PET-OMat, first guess at the structure, which DFT may not use (3 atoms): 6 s on 4 vCPUs (AMD EPYC).", "The learned potential PET-OMat, screening and relaxations of candidate slabs (at most 128 atoms, 12 faces): 1.8 min on 16 vCPUs (AMD EPYC).", "r²SCAN+rVV10 single point, 4 runs: from 14 s (9 atoms, 81 k-points, cell with vacuum) to 52 s (3 atoms, 2,890 k-points) on 4 vCPUs (Intel Xeon), summing to 1.9 min.", "r²SCAN+rVV10 single point with band energies, 2 runs (3 atoms, bands at 1 k-point): 7 s (256 k-points) and 9 s (432 k-points) on 4 vCPUs (Intel Xeon).", "HSE06 single point with band energies (3 atoms, 256 k-points, bands at 4 k-points): 14 s on 16 vCPUs (AMD EPYC).", "HSE06 single point (3 atoms, 256 k-points): 16 s on 16 vCPUs (AMD EPYC).", "Together these used 45 vCPU-minutes."]}}